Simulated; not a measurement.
{"material": "Cmcm TaB(010) on P4/nmm CuMnAs(100)", "family": "joints between two conductors", "design": {"substrate": "CuMnAs", "film": "TaB", "fit": 1}, "method": "One abrupt interface between two stoichiometric slabs in vacuum, at 0 K, with the film strained to the substrate. Indices are on the axes of each space group's standard setting. Each crystal was relaxed beforehand in r²SCAN+rVV10 in VASP. The learned potential PET-MAD ranked its faces and endings, and with D3 chose the arrangement, and but for magnetic metals and some other magnets set the film's thinning and inner displacements and each slab's far face, which DFT holds as they are. r²SCAN+rVV10 in our DFT code (PAW, 480 eV, dipole correction) relaxed up to 6 Å on each side of the interface, and the same atoms of each slab alone, for up to three pairs of endings. The values are those of the pair with the highest work of separation less the cost of its two cuts, which is the potential's less what the bare slabs gain in DFT.", "check_against_measurements": {"summary": "The works were compared with published values for 30 pairs. The 6 pairs of solid elements, whose values rest on estimated surface energies, were 0.27 J/m² off (root mean square), but the 24 of a metal on a carbide, nitride or boride, mostly measured as liquid drops and then raised by 28% (the median by which the solid metals' calculated surface energies exceed their liquids' measured surface tensions), were 1.3 J/m² too high on average, and their differences hardly beat predicting none (1.15 against 1.26 J/m²). The work functions of 41 faces, nearly all of elements, were 0.31 eV off, and 0.11 eV too low on average. Works between other compounds, and the distance, are unchecked. About a fifth of the library was added after this comparison: most of its magnets, ordered alloys and semimetals, every crystal of over 24 atoms, and those with Pr, Nd or a noble gas.", "properties": {"work of separation": {"bar": "missed, with an error in a change of 1.18 J/m², against a bar of 0.45 and 1.44 for predicting no change", "least_change_taken_as_resolved": "1.45 J/m²"}, "contact potential": {"bar": "missed, with an error in a change of 0.41 eV, against a bar of 0.30 and 0.82 for predicting no change", "least_change_taken_as_resolved": "0.45 eV"}}}, "warnings": ["r²SCAN often makes a magnetic metal's moments too large, as it may CuMnAs's.", "Nothing tests how far the two crystals would react in time, or whether this interface could be grown. Other faces, endings or oxygen contents can give very different values."], "substrate": {"formula": "CuMnAs", "space_group": "P4/nmm", "lattice_lengths_A": [3.777, 3.777, 6.269], "face": "(100)", "cells_in_the_ending": 1, "outer_planes_before_relaxing": "CuMnAs, CuMnAs at 1.9 Å", "on_the_relaxed_bare_face": "each element's outermost atom lies at a depth of 0.0 Å for As, 0.3 Å for Cu and 0.3 Å for Mn", "space_group_note": "The group is that without the spins. The cell was relaxed in a magnetic order of lower symmetry.", "bare_work_function_eV": 4.32}, "film": {"formula": "TaB", "space_group": "Cmcm", "lattice_lengths_A": [3.273, 8.664, 3.15], "face": "(010)", "cells_in_the_ending": 1, "outer_planes_before_relaxing": "Ta, B at 0.7 Å, B at 1.8 Å, Ta at 2.5 Å", "on_the_relaxed_bare_face": "each element's outermost atom lies at a depth of 0.0 Å for Ta and 0.8 Å for B", "note": "The lattice lengths are the unstrained crystal's, and the bare levels the strained film's.", "bare_work_function_eV": 4.49}, "fit": "7 cells of TaB(010) on 3 of CuMnAs(100), with [201] along [011], in 71.0 Å² and 147 atoms; the film is strained by +1.4% and −3.0% in the plane and +0.6% along its normal", "values": {"work_of_separation_J_per_m2": 3.89, "shortest_distance_across_A": 2.35, "contact_potential_eV": 0.17}, "standard_errors": {}, "definitions": {"work_of_separation_J_per_m2": "The energy to part the interface into two relaxed slabs, with the film still strained.", "shortest_distance_across_A": "The shortest distance between an atom of the substrate and one of the film.", "contact_potential_eV": "The film's work function less the substrate's, on the bare faces that join."}, "search": ["the learned potential PET-MAD, with D3's dispersion, relaxed 32 placings of 2 pairs of endings, and has a work of separation of 4.12 J/m² for this one", "CuMnAs ends, before relaxing and in one cell of its face, in CuMnAs, CuMnAs at 1.9 Å", "TaB ends, before relaxing and in one cell of its face, in Ta, B at 0.7 Å, B at 1.8 Å, Ta at 2.5 Å", "the potential has no spin, and was given Ti in place of Mn", "in the search, magnetic CuMnAs kept its bulk's structure throughout"], "other_endings": ["in the same DFT with TaB ending in B, Ta at 0.7 Å, Ta at 2.5 Å, which ranks 1.27 J/m² behind: contact potential +0.56 eV and work of separation 2.56 J/m², with a bare work function of 4.88 eV for TaB and B–Cu nearest across (its joined cell's furthest atom, of B, moved 0.38 Å)"], "bonding": "shortest distance across 2.35 Å (B–Cu, the film's atom first); contacts within 1.17 times their covalent radii and 0.7 Å of both atoms' shortest: B–Cu 1.4 per nm² at 2.35 Å, Ta–As 5.6 per nm² at 2.52–2.71 Å, Ta–Cu 14.1 per nm² at 2.69–3.40 Å, Ta–Mn 12.7 per nm² at 2.72–3.33 Å", "magnetism": ["bulk CuMnAs is antiferromagnetic, with 4.0 µB on Mn, which came lowest from 8 collinear starts in VASP's r²SCAN before it was relaxed, by 18 meV for each magnetic atom; longer and non-collinear orders weren't tried, and the real crystal's may differ", "in our DFT code's spheres, which differ from VASP's, its magnetic atoms nearest the interface have 3.7 µB on Mn, against 4.1 µB on Mn at the bare face; inside the slab they have 3.9 µB on Mn", "CuMnAs's cells are counted as magnetic ones, and its slab's moments needn't cancel", "with spins started as in the bulk, the joined cell has −6.6 µB, and its parts −14.7"], "moments_of_the_structures_atoms_bohr_magnetons": [-4.12, -0.01, -0.04, 3.88, -0.0, -0.01, -3.93, -0.0, -0.01, 3.93, -0.0, -0.01, -3.97, 0.0, 0.0, 3.95, 0.01, 0.02, -3.69, 0.02, -0.03, -4.12, -0.01, -0.04, 3.88, -0.0, -0.01, -3.92, -0.0, -0.0, 3.92, -0.0, -0.01, -3.93, -0.0, 0.0, 3.9, -0.0, -0.0, -3.66, 0.01, -0.01, -4.12, -0.01, -0.04, 3.88, -0.0, -0.01, -3.92, -0.0, -0.0, 3.92, -0.0, -0.01, -3.91, 0.01, 0.0, 3.88, -0.0, 0.01, -3.68, -0.02, -0.02, 0.29, -0.0, -0.0, 0.02, 0.01, -0.0, -0.0, 0.0, 0.01, -0.0, 0.0, 0.22, 0.32, -0.0, -0.01, 0.02, 0.02, -0.0, -0.0, 0.0, 0.0, -0.0, -0.01, 0.08, 0.32, -0.0, -0.01, 0.02, 0.01, -0.0, -0.0, 0.0, 0.01, -0.0, -0.01, 0.11, 0.17, -0.0, -0.0, 0.02, 0.01, -0.0, -0.0, -0.0, 0.01, -0.0, 0.0, 0.11, 0.29, -0.0, -0.01, 0.02, 0.01, -0.0, -0.0, 0.0, 0.01, 0.0, 0.01, 0.08, 0.16, -0.0, -0.0, 0.02, 0.02, -0.0, -0.0, -0.0, 0.01, 0.0, -0.01, 0.15, 0.06, -0.0, -0.0, 0.01, 0.02, -0.0, -0.0, -0.0, 0.0, -0.0, -0.01, 0.03], "structure": {"cell_A": [[3.777, 6.269, 0.0], [-7.554, 6.269, 0.0], [0.0, 0.0, 38.4]], "symbols": "Mn Cu As Mn Cu As Mn Cu As Mn Cu As Mn Cu As Mn Cu As Mn Cu As Mn Cu As Mn Cu As Mn Cu As Mn Cu As Mn Cu As Mn Cu As Mn Cu As Mn Cu As Mn Cu As Mn Cu As Mn Cu As Mn Cu As Mn Cu As Mn Cu As Ta B B Ta Ta B B Ta Ta B B Ta Ta B B Ta Ta B B Ta Ta B B Ta Ta B B Ta Ta B B Ta Ta B B Ta Ta B B Ta Ta B B Ta Ta B B Ta Ta B B Ta Ta B B Ta Ta B B Ta Ta B B Ta Ta B B Ta Ta B B Ta Ta B B Ta Ta B B Ta Ta B B Ta", "substrate_atoms": 63, "positions_from_the_learned_potential_A": [[-3.78, 8.4, 6.79], [-1.89, 6.27, 6.79], [-3.78, 10.88, 6.79], [-1.89, 10.41, 8.68], [-3.78, 6.27, 8.68], [-1.89, 7.92, 8.68], [-3.78, 8.4, 10.57], [-1.89, 6.27, 10.57], [-3.78, 10.88, 10.57], [-1.89, 10.41, 12.46], [-3.78, 6.27, 12.46], [-1.89, 7.92, 12.46], [-3.78, 8.4, 14.35], [-1.89, 6.27, 14.35], [-3.78, 10.88, 14.35], [-1.89, 10.41, 16.23], [-3.78, 6.27, 16.23], [-1.89, 7.92, 16.23], [-3.78, 8.4, 18.12], [-1.89, 6.27, 18.12], [-3.78, 10.88, 18.12], [0.0, 2.13, 6.79], [-5.67, 6.27, 6.79], [-0.0, 4.61, 6.79], [1.89, 4.14, 8.68], [0.0, 0.0, 8.68], [-5.67, 7.92, 8.68], [0.0, 2.13, 10.57], [-5.67, 6.27, 10.57], [-0.0, 4.61, 10.57], [1.89, 4.14, 12.46], [0.0, 0.0, 12.46], [-5.67, 7.92, 12.46], [0.0, 2.13, 14.35], [-5.67, 6.27, 14.35], [-0.0, 4.61, 14.35], [1.89, 4.14, 16.23], [0.0, 0.0, 16.23], [-5.67, 7.92, 16.23], [0.0, 2.13, 18.12], [-5.67, 6.27, 18.12], [-0.0, 4.61, 18.12], [0.0, 8.4, 6.79], [1.89, 6.27, 6.79], [-3.78, 4.61, 6.79], [-1.89, 4.14, 8.68], [0.0, 6.27, 8.68], [-1.89, 1.66, 8.68], [0.0, 8.4, 10.57], [1.89, 6.27, 10.57], [-3.78, 4.61, 10.57], [-1.89, 4.14, 12.46], [0.0, 6.27, 12.46], [-1.89, 1.66, 12.46], [0.0, 8.4, 14.35], [1.89, 6.27, 14.35], [-3.78, 4.61, 14.35], [-1.89, 4.14, 16.23], [0.0, 6.27, 16.23], [-1.89, 1.66, 16.23], [0.0, 8.4, 18.12], [1.89, 6.27, 18.12], [-3.78, 4.61, 18.12], [-3.29, 4.75, 31.61], [-2.76, 6.99, 30.82], [-1.95, 5.65, 29.86], [-1.41, 7.89, 29.09], [-1.94, 5.65, 27.28], [-1.41, 7.89, 26.54], [-3.29, 4.75, 25.5], [-2.75, 6.99, 24.76], [-3.28, 4.76, 22.95], [-2.76, 7.0, 22.16], [-1.94, 5.65, 21.21], [-1.42, 7.9, 20.4], [-4.91, 7.44, 31.61], [-4.37, 9.68, 30.82], [-3.56, 8.34, 29.86], [-3.02, 10.57, 29.09], [-3.56, 8.34, 27.28], [-3.02, 10.57, 26.54], [-4.91, 7.44, 25.5], [-4.38, 9.68, 24.76], [-4.91, 7.43, 22.94], [-4.4, 9.65, 22.16], [-3.58, 8.33, 21.15], [-3.0, 10.54, 20.45], [-2.22, 9.23, 31.61], [-5.45, 5.2, 30.82], [-4.64, 3.86, 29.86], [-4.1, 6.1, 29.09], [-4.64, 3.86, 27.28], [-4.1, 6.1, 26.54], [-2.21, 9.23, 25.5], [-5.45, 5.2, 24.77], [-2.23, 9.22, 22.95], [-5.44, 5.21, 22.2], [-4.64, 3.86, 21.24], [-4.08, 6.1, 20.36], [1.02, 3.86, 31.61], [1.56, 6.1, 30.82], [2.37, 4.75, 29.86], [-0.87, 0.72, 29.09], [2.37, 4.75, 27.28], [-0.87, 0.72, 26.54], [1.02, 3.86, 25.5], [1.56, 6.1, 24.76], [1.01, 3.85, 22.93], [1.58, 6.11, 22.22], [2.36, 4.72, 21.21], [2.91, 6.96, 20.4], [-3.83, 11.92, 31.61], [0.48, 1.62, 30.82], [-6.26, 6.55, 29.86], [-5.72, 8.78, 29.09], [-6.26, 6.54, 27.28], [-5.72, 8.78, 26.54], [-3.83, 11.92, 25.5], [0.48, 1.62, 24.76], [-3.83, 11.91, 22.96], [0.48, 1.61, 22.16], [-6.26, 6.52, 21.23], [-5.75, 8.69, 20.34], [-0.6, 6.55, 31.61], [-0.06, 8.78, 30.82], [0.75, 7.44, 29.86], [-2.48, 3.41, 29.09], [0.75, 7.44, 27.28], [-2.48, 3.41, 26.54], [-0.6, 6.54, 25.5], [-0.06, 8.79, 24.76], [-0.6, 6.55, 22.95], [-0.05, 8.8, 22.18], [0.76, 7.47, 21.22], [-2.52, 3.44, 20.32], [-1.68, 2.07, 31.61], [-1.14, 4.31, 30.82], [-0.33, 2.96, 29.86], [0.21, 5.2, 29.09], [-0.33, 2.96, 27.28], [0.21, 5.2, 26.54], [-1.68, 2.07, 25.5], [-1.14, 4.31, 24.76], [-1.67, 2.08, 22.94], [-1.14, 4.3, 22.14], [-0.34, 2.96, 21.17], [0.24, 5.3, 20.44]], "relaxed_positions_A": [[-3.78, 8.4, 6.79], [-1.89, 6.27, 6.79], [-3.78, 10.88, 6.79], [-1.89, 10.41, 8.68], [-3.78, 6.27, 8.68], [-1.89, 7.92, 8.68], [-3.78, 8.4, 10.57], [-1.89, 6.27, 10.57], [-3.78, 10.88, 10.57], [-1.89, 10.41, 12.46], [-3.78, 6.27, 12.46], [-1.89, 7.92, 12.46], [-3.77, 8.35, 14.43], [-1.91, 6.27, 14.35], [-3.74, 10.86, 14.32], [-1.87, 10.39, 16.3], [-3.7, 6.26, 16.33], [-1.86, 7.88, 16.32], [-3.56, 8.29, 18.43], [-1.86, 6.18, 18.35], [-3.84, 10.83, 17.94], [0.0, 2.13, 6.79], [-5.67, 6.27, 6.79], [0.0, 4.61, 6.79], [1.89, 4.14, 8.68], [0.0, 0.0, 8.68], [-5.67, 7.92, 8.68], [0.0, 2.13, 10.57], [-5.67, 6.27, 10.57], [0.0, 4.61, 10.57], [1.89, 4.14, 12.46], [0.0, 0.0, 12.46], [-5.67, 7.92, 12.46], [0.07, 2.09, 14.36], [-5.62, 6.29, 14.43], [-0.02, 4.57, 14.3], [1.89, 4.02, 16.13], [0.04, 0.02, 16.18], [-5.63, 7.82, 16.46], [-0.4, 2.16, 18.01], [-6.2, 6.66, 18.71], [-0.02, 4.54, 17.9], [0.0, 8.4, 6.79], [1.89, 6.27, 6.79], [-3.78, 4.61, 6.79], [-1.89, 4.14, 8.68], [0.0, 6.27, 8.68], [-1.89, 1.66, 8.68], [0.0, 8.4, 10.57], [1.89, 6.27, 10.57], [-3.78, 4.61, 10.57], [-1.89, 4.14, 12.46], [0.0, 6.27, 12.46], [-1.89, 1.66, 12.46], [-0.06, 8.41, 14.31], [1.91, 6.19, 14.29], [-3.79, 4.63, 14.36], [-1.95, 4.11, 16.22], [-0.04, 6.24, 16.12], [-1.94, 1.62, 16.06], [0.26, 8.15, 18.16], [1.86, 6.17, 17.94], [-3.83, 4.51, 18.15], [-3.28, 4.79, 31.54], [-2.74, 7.03, 30.76], [-1.93, 5.69, 29.79], [-1.39, 7.93, 29.02], [-1.93, 5.69, 27.21], [-1.39, 7.93, 26.47], [-3.28, 4.79, 25.43], [-2.74, 7.03, 24.69], [-3.27, 4.79, 22.87], [-2.75, 7.03, 22.08], [-1.92, 5.69, 21.14], [-1.4, 7.95, 20.34], [-4.9, 7.48, 31.54], [-4.36, 9.72, 30.76], [-3.55, 8.38, 29.79], [-3.01, 10.61, 29.02], [-3.55, 8.37, 27.21], [-3.01, 10.61, 26.47], [-4.9, 7.48, 25.43], [-4.36, 9.72, 24.69], [-4.91, 7.48, 22.83], [-4.37, 9.71, 22.07], [-3.58, 8.37, 21.08], [-2.99, 10.56, 20.31], [-2.2, 9.27, 31.54], [-5.44, 5.24, 30.76], [-4.63, 3.9, 29.79], [-4.09, 6.13, 29.02], [-4.63, 3.9, 27.21], [-4.09, 6.14, 26.47], [-2.2, 9.27, 25.43], [-5.44, 5.24, 24.69], [-2.22, 9.27, 22.87], [-5.43, 5.24, 22.08], [-4.63, 3.89, 21.16], [-4.02, 6.11, 20.27], [1.03, 3.9, 31.54], [1.57, 6.14, 30.76], [2.38, 4.79, 29.79], [-0.85, 0.76, 29.02], [2.38, 4.79, 27.21], [-0.85, 0.76, 26.47], [1.04, 3.9, 25.43], [1.58, 6.13, 24.69], [1.03, 3.89, 22.85], [1.57, 6.14, 22.12], [2.37, 4.79, 21.11], [2.85, 7.02, 20.28], [-3.82, 11.96, 31.54], [0.49, 1.66, 30.76], [-6.25, 6.58, 29.79], [-5.71, 8.82, 29.02], [-6.25, 6.58, 27.21], [-5.71, 8.82, 26.47], [-3.82, 11.96, 25.43], [0.5, 1.66, 24.69], [-3.81, 11.95, 22.85], [0.48, 1.65, 22.03], [-6.25, 6.57, 21.06], [-5.75, 8.82, 20.27], [-0.58, 6.58, 31.54], [-0.05, 8.82, 30.76], [0.76, 7.48, 29.79], [-2.47, 3.45, 29.02], [0.77, 7.48, 27.21], [-2.47, 3.45, 26.47], [-0.58, 6.58, 25.43], [-0.04, 8.82, 24.7], [-0.59, 6.59, 22.88], [-0.04, 8.83, 22.11], [0.77, 7.51, 21.16], [-2.5, 3.44, 20.26], [-1.66, 2.11, 31.54], [-1.12, 4.34, 30.76], [-0.32, 3.0, 29.79], [0.23, 5.24, 29.02], [-0.31, 3.0, 27.21], [0.23, 5.24, 26.47], [-1.66, 2.11, 25.43], [-1.12, 4.34, 24.7], [-1.66, 2.12, 22.87], [-1.11, 4.35, 22.06], [-0.34, 3.01, 21.11], [0.24, 5.38, 20.26]], "largest_force_eV_per_A": 0.067}, "run_times": ["structure search with the learned potential PET-MAD and D3 (147 atoms): 180 s on 16 vCPUs (AMD EPYC).", "r²SCAN+rVV10 relaxation of a slab in our DFT code (147 atoms): 3,710 s on 16 vCPUs (AMD EPYC).", "r²SCAN+rVV10 relaxation of a slab in our DFT code, 5 runs (63 to 147 atoms): 29 to 1,560 s each on 16 vCPUs (AMD EPYC).", "r²SCAN+rVV10 single point of a slab in our DFT code, 2 runs (147 atoms): 677 to 3,013 s each on 60 vCPUs (AMD EPYC, Intel Xeon).", "r²SCAN+rVV10 single point of a slab in our DFT code, 3 runs (63 to 84 atoms): 37 to 237 s each on 16 vCPUs (AMD EPYC)."]}